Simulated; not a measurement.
{"property": "capture of carriers at a defect's level", "host": "monoclinic HfO₂", "formula": "HfO2", "space_group": "P2_1/c", "defect": "N on a site of O next to Si on a site of Hf", "symbol": "N_O–Si_Hf", "level": "(+2/+1)", "lies_on": "site 2 of O's 2 kinds (3 Hf at a mean 2.08 Å in the crystal)", "method": "Every value is calculated by DFT, and not measured, in our plane-wave PAW DFT code. Each is under its method's name: the screened hybrid HSE06; DD-r²SCAN, which is r²SCAN with a share of 1/ε∞ = 0.22 of unscreened exact exchange; the middle-range hybrid HISS; or plain r²SCAN, whose gap is too narrow. The cell has 144 sites, on r²SCAN's lattice, with one mean-value k-point and smooth cutoffs centred on 510 eV (HSE06 and HISS) and 540 eV (DD-r²SCAN and r²SCAN). Each charge's start came from a search of many sites, shapes and spins in r²SCAN and HSE06, on an earlier build. HSE06 relaxed those starts. To find two states that a downhill path joins, one charge's structure is then given the other charge and relaxed. Each method relaxed both states at those spins, and followed each along the line through the minima, with closed shells kept unpolarised. Lower electronic states were searched for at both minima's structures, and not at the other points. The points take a looser SCF tolerance than the default, which moved a test's energy by under 0.2 meV. Where the carrier leaves its orbital on the defect, the difference of the two curves is extended as a straight line. Levels have Kumagai and Oba's correction (Phys. Rev. B 89, 195205), and count from that method's own band edges. The ions beyond the cell are added, as a second vibration that a point charge displaces, to the relaxation energies, Huang–Rhys factors, light, barriers and cross-sections. Cross-sections follow Alkauskas, Yan and Van de Walle (Phys. Rev. B 90, 075202), on each method's anharmonic curves. All take HSE06's electron–phonon coupling with the bands within 26 meV of the edge, uncorrected for the cell's charge, and a point charge's Sommerfeld factor at HSE06's harmonic mean mass. That analysis is by our own code. There is no spin–orbit coupling, dispersion term, vibrational entropy or narrowing of the gap by vibrations.", "lab_check": {"result": "This kind missed most of the marks that were set before it was compared with measurements. Only its levels passed. The figures are HSE06's, mostly for Si, Ge and GaN, and no gate oxide or silicon nitride was checked.", "levels": "Passed in HSE06 and DD-r²SCAN, and missed in the other two. 55 of 57 were found, and missed by 0.13 eV on average (10% of the gap), and by up to 0.67. DD-r²SCAN's missed by 0.13, HISS's by 0.18 and r²SCAN's by 0.28. Differences within a host missed by 0.14 eV, which is 90% of their mean size, though those over 0.2 eV had the right sign in 93% of pairs. The only three in oxides (Ga₂O₃ and ZnO) were all about 0.4 eV too shallow (34 to 71% of their depth). HSE06's gaps of GaN and AlN are 8% too narrow, and the other hybrids' 5 to 16% too wide. Oxides' gaps may be further off.", "relaxation_energies": "Missed. 20 were too large by 0.17 eV on average (53% of the measured mean), as an offset and not a factor, and the other hybrids' were larger still. In GaN about 0.07 eV of that comes from how the measured ones are defined. Changes within a host were good to 28%, and those over 0.1 eV had the right sign in 96% of pairs. Ten phonon energies were 37% too low, largely as they leave out the ions beyond the cell.", "light": "Missed. All 16 energies were too low, by 0.45 eV on average (17%; DD-r²SCAN's missed by 12% and HISS's by 11%) and by up to 1.3 in ZnO, though changes over 0.2 eV within a host all had the right sign. Ten widths in GaN were within 11% on average, but their order was unreliable.", "cross_sections": "Missed badly. 30 of 44 got a value. The 16 that release under three times their relaxation energy were off by a median factor of 10, and by up to 10⁵. The other 14 were off by a median factor of about 6,000, and by up to 10¹⁰ or more, nearly all too low, as were all 7 at attractive centres.", "barriers": "Missed. The cross-sections' own had a value for only 11, which missed by 0.02 eV on average, or as much as their size. Of the 16 classical barriers on the curves, 8 were under 0.1 eV, and the rest were 0.12 to 2.3 eV. So a high barrier or a small cross-section here doesn't show that the real capture is slow."}, "known_error": "A random sample, of 69 levels of 25 defects, was repeated in HSE06 in a cell about twice as large, at one k-point. In gaps over 2 eV the levels moved by 0.3% of the gap on average, the relaxation energies by 1.5% of their mean and the barriers by 5% of theirs. In narrower gaps those were 1.3%, 7% and 27%, the last mostly in a few cases. Cross-sections typically moved under twofold, but at worst by over 10⁵ (in Ge). By the later, fuller set of those repeats, about one in nine distances between the minima, and one in seven Huang–Rhys factors, moved by 10% or more. Searching 26 crossings in all coordinates changed their barriers by about 20% of their mean, and lowered 5 by over 0.1 eV. In a small cell, VASP's HSE06 repeated 172 sums of the two relaxation energies to 0.3% of their mean in the wider gaps, and to 0.5% in the narrower. In one more it ended in another electronic state, and was 55% higher. A barrier that rests on an extended curve is rough. Searching 61 defects again, with three times the random moves, found a lower state at 7 of their 183 stable charges (4%).", "definitions": "Q is the mass-weighted distance along the straight line from the higher charge's minimum (x = 0) to the lower's (x = 1). A charge's relaxation energy is its energy at the other's structure above its own minimum. Its phonon energy is from the cell's curvature along Q about that minimum, and its Huang–Rhys factor counts the phonons in its relaxation. A barrier on the curves is the least classical energy at which the two states meet, with the carrier at its band's edge. Tunnelling or a crossing off the line can make a real activation energy far lower, and a repulsive centre's field adds to it. Marcus's is (released − λ)²/4λ, for the mean relaxation energy λ, where the two are within twofold. A capture is inverted if it releases more than the final charge's relaxation energy. Light's energies are vertical ones, between the level and that band's edge. They're given where they lie in the gap and both charges keep the carrier on the defect, and don't show that it glows. A width is at half height, for a Gaussian. It takes one vibration along the line for all those in the cell, and so is narrower than they would give wherever soft and stiff ones both take part. A cross-section is for direct capture by many phonons alone, into one final structure, and is the coefficient over √(3kT/m), with the density-of-states mass. It leaves out capture through excited or hydrogen-like states, other vibrations, Auger capture and light, so a real one can be far larger. The carrier is taken to be in its band, though many oxides trap holes by themselves. A host's atom between the sites, with an empty site beside it, has sometimes just swung aside by about 1 Å, with its bonds whole. A small v is a vacancy.", "notes_with_values_in_HSE06_unless_they_name_another_method": ["In this host HSE06 traps a hole with no defect, about 0.11 eV from its band's edge. So a defect binds one only by as much as its level is deeper than that.", "Some of these results are doubtful; see the notes after them."], "band_gap_eV": {"HSE06": 5.72, "DD-r²SCAN": 6.58, "HISS": 6.58, "r²SCAN": 4.59}, "level_above_valence_band_eV": {"HSE06": 3.13, "DD-r²SCAN": 3.66, "HISS": 3.77, "r²SCAN": 2.35}, "distance_between_the_minima_u½Å": {"HSE06": 2.63, "DD-r²SCAN": 2.62, "HISS": 2.58, "r²SCAN": 2.57}, "longest_move_of_an_atom_Å": {"HSE06": 0.23, "DD-r²SCAN": 0.22, "HISS": 0.21, "r²SCAN": 0.21}, "part_of_each_relaxation_energy_from_ions_beyond_the_cell_eV": 0.28, "states": [{"charge": 2, "net_spin_μB": 1, "structure_in_HSE06": "One N lies between the sites, with 1 O at 1.35 Å, 1 Si at 1.82 Å and 1 Hf at 2.22 Å. One Si lies 0.59 Å from a 7-fold site of Hf, with 4 O at 1.71 to 1.78 Å and 1 N at 1.82 Å. A 3-fold site of O is empty, 1.32 Å from the N and 2.53 Å from the Si. Those two atoms are 1.82 Å apart.", "relaxation_energy_eV": {"HSE06": 1.44, "DD-r²SCAN": 1.49, "HISS": 1.54, "r²SCAN": 1.34}, "phonon_energy_meV": {"HSE06": 38, "DD-r²SCAN": 39, "HISS": 40, "r²SCAN": 37}, "Huang_Rhys_factor": {"HSE06": 34.0, "DD-r²SCAN": 35.0, "HISS": 35.0, "r²SCAN": 32.0}}, {"charge": 1, "net_spin_μB": 0, "structure_in_HSE06": "One N lies between the sites, with 1 O at 1.50 Å, 1 Si at 1.74 Å and 1 Hf at 2.09 Å. One Si lies 0.49 Å from a 7-fold site of Hf, with 4 O at 1.73 to 1.85 Å and 1 N at 1.74 Å. A 3-fold site of O is empty, 1.21 Å from the N and 2.42 Å from the Si. Those two atoms are 1.74 Å apart.", "relaxation_energy_eV": {"HSE06": 1.33, "DD-r²SCAN": 1.38, "HISS": 1.43, "r²SCAN": 1.23}, "phonon_energy_meV": {"HSE06": 36, "DD-r²SCAN": 37, "HISS": 38, "r²SCAN": 35}, "Huang_Rhys_factor": {"HSE06": 32.0, "DD-r²SCAN": 33.0, "HISS": 33.0, "r²SCAN": 30.0}}], "electron_capture": {"reaction": "N_O–Si_Hf(+2) + e⁻ → N_O–Si_Hf(+1)", "centre": "attractive", "energy_released_eV": {"HSE06": 2.59, "DD-r²SCAN": 2.92, "HISS": 2.8, "r²SCAN": 2.23}, "Marcus's_barrier_eV": {"HSE06": 0.26, "DD-r²SCAN": 0.38, "HISS": 0.29, "r²SCAN": 0.17}, "emitted_light_eV": {"HSE06": 1.26, "DD-r²SCAN": 1.54, "HISS": 1.37, "r²SCAN": 1.0}, "its_width_at_0_K_eV": {"HSE06": 0.56, "DD-r²SCAN": 0.57, "HISS": 0.59, "r²SCAN": 0.54}, "absorbed_light_that_frees_the_carrier_eV": {"HSE06": 4.03, "DD-r²SCAN": 4.41, "HISS": 4.34, "r²SCAN": 3.58}, "doubts_on_the_cross_section": "An attractive centre often captures much faster through its hydrogen-like states.", "direct_multiphonon_cross_section_at_300_K_cm²": {"HSE06": 2.4e-17, "DD-r²SCAN": 7.2e-19, "HISS": 1.1e-17, "r²SCAN": 2.6e-16}, "its_range_among_the_hybrids_in_decades": 1.5, "in_HSE06": {"coupling_eV_per_u½Å": 0.016, "coupling_taken_at": "N_O–Si_Hf(+1)", "Sommerfeld_factor_at_300_K": 21.0, "coefficient_at_300_K_cm³_per_s": 2.2e-10, "cross_section_cm²": {"150 K": 1e-17, "450 K": 7e-17}, "its_activation_energy_near_300_K_eV": 0.06}}, "hole_capture": {"reaction": "N_O–Si_Hf(+1) + h⁺ → N_O–Si_Hf(+2)", "centre": "repulsive", "energy_released_eV": {"HSE06": 3.13, "DD-r²SCAN": 3.66, "HISS": 3.77, "r²SCAN": 2.35}, "barrier_rests_on_an_extended_curve_in": "DD-r²SCAN", "Marcus's_barrier_eV": {"HSE06": 0.55, "DD-r²SCAN": 0.86, "HISS": 0.88, "r²SCAN": 0.22}, "emitted_light_eV": {"HSE06": 1.69, "DD-r²SCAN": 2.17, "HISS": 2.23, "r²SCAN": 1.01}, "its_width_at_0_K_eV": {"HSE06": 0.61, "DD-r²SCAN": 0.62, "HISS": 0.64, "r²SCAN": 0.58}, "absorbed_light_that_frees_the_carrier_eV": {"HSE06": 4.46, "DD-r²SCAN": 5.04, "HISS": 5.2, "r²SCAN": 3.59}, "direct_multiphonon_cross_section_at_300_K_cm²": {"HSE06": 2.8e-23, "DD-r²SCAN": "under 1e-24", "HISS": "under 1e-24", "r²SCAN": 3.4e-20}, "in_HSE06": {"coupling_eV_per_u½Å": 0.012, "coupling_taken_at": "N_O–Si_Hf(+2)", "Sommerfeld_factor_at_300_K": 0.0014, "coefficient_at_300_K_cm³_per_s": 1.9e-16, "cross_section_cm²": {"150 K": "under 1e-24", "450 K": 6.8e-22}, "its_activation_energy_near_300_K_eV": 0.2}}, "agreement_between_methods": {"the_level_lies": {"in the gap's upper half": "HSE06, DD-r²SCAN, HISS and r²SCAN"}, "the_lower_barrier_on_the_curves_is": {"the electron's": "HSE06, DD-r²SCAN and HISS", "the hole's": "r²SCAN"}, "the_electron's_capture_is": {"inverted": "HSE06, DD-r²SCAN, HISS and r²SCAN"}, "the_hole's_capture_is": {"inverted": "HSE06, DD-r²SCAN, HISS and r²SCAN"}, "range_of_λ_among_the_hybrids_as_percent_of_its_mean": 7}, "atoms_in_HSE06": {"orbital_that_takes_the_carrier": "By Löwdin's projections at x = 0.5 and one k-point, which can make like atoms differ, it has 66% on N1 (mostly p) and 13% on O1 (mostly p), and 1% on the half of the atoms that is furthest from the defect.", "bonds_and_near_distances_that_change_most_Å_from_+2_to_+1": ["O1–N1 1.353 → 1.500", "Hf1–N1 2.217 → 2.091", "Hf3–O1 2.185 → 2.064", "Hf1–O11 2.124 → 2.219", "Hf3–O12 2.162 → 2.247", "N1–Si1 1.823 → 1.744"], "columns": "atom | place at x = 0, in Å from the defect's middle | move to x = 1, in Å | moments at x = 0 and 1, in μB | Bader charges likewise", "nearest_atoms": ["N1 | -0.09 0.06 -0.63 | -0.05 -0.09 0.05 | 0.65 0.00 | -0.63 -1.13", "Si1 | 1.04 0.68 0.66 | -0.09 -0.05 -0.05 | 0.03 0.00 | 3.27 3.26", "O1 | -0.02 0.90 -1.70 | -0.09 0.18 0.10 | 0.19 0.00 | -0.86 -0.97", "O2 | -0.24 1.76 1.02 | 0.01 0.07 0.02 | 0.04 0.00 | -1.51 -1.50", "O3 | 1.42 -0.79 1.45 | -0.01 -0.03 0.01 | 0.00 0.00 | -1.54 -1.54", "O4 | 2.12 1.39 -0.49 | -0.01 -0.04 0.00 | 0.00 0.00 | -1.54 -1.53", "O5 | 1.94 1.48 1.96 | -0.03 -0.03 -0.01 | 0.00 0.00 | -1.51 -1.49", "Hf1 | -1.79 -0.12 -2.05 | 0.09 0.01 0.07 | 0.01 0.00 | 2.72 2.70", "Hf2 | -2.24 -2.40 0.78 | 0.01 0.02 -0.01 | 0.00 0.00 | 2.75 2.75", "O6 | -3.04 -1.25 -0.84 | 0.00 0.01 0.00 | 0.00 0.00 | -1.42 -1.42", "O7 | -1.31 -1.46 2.40 | -0.01 -0.01 0.02 | 0.00 0.00 | -1.36 -1.37", "O8 | 2.04 -1.37 -1.08 | 0.07 -0.05 -0.02 | 0.02 0.00 | -1.34 -1.34", "O9 | -0.53 -1.61 -2.65 | 0.01 -0.01 -0.06 | 0.01 0.00 | -1.36 -1.36", "O10 | -0.40 -3.23 0.89 | 0.00 0.00 0.00 | 0.00 0.00 | -1.36 -1.36", "Hf3 | 1.24 2.56 -2.35 | -0.05 -0.05 0.03 | 0.01 0.00 | 2.79 2.77", "O11 | -2.87 -1.15 -3.56 | 0.01 0.00 0.00 | 0.00 0.00 | -1.41 -1.41", "O12 | 2.28 4.03 -3.54 | 0.01 0.01 0.00 | 0.00 0.00 | -1.40 -1.41"]}, "curves_in_HSE06": {"columns": "x | Q in u½Å | the cell's energy in eV above its own minimum, of N_O–Si_Hf(+2) | of N_O–Si_Hf(+1). Brackets mark a point that the curve leaves out, as one charge's electrons are changing their state there or before it, and a dash one that wasn't obtained.", "points": ["-1.55 | -4.07 | 2.575 | (5.648)", "-1.11 | -2.93 | 1.385 | 4.196", "-0.72 | -1.89 | 0.593 | 2.923", "-0.35 | -0.91 | 0.139 | 1.852", "0.00 | 0.00 | 0.000 | 1.046", "0.25 | 0.66 | 0.074 | 0.596", "0.50 | 1.31 | 0.293 | 0.267", "0.75 | 1.97 | 0.657 | 0.067", "1.00 | 2.63 | 1.158 | 0.000", "1.36 | 3.57 | 2.110 | 0.142", "1.74 | 4.57 | 3.366 | 0.600", "2.13 | 5.60 | (4.674) | 1.396", "2.55 | 6.70 | – | 2.589"]}, "host_crystal": {"primitive_cell_Å": ["5.1136 0.0000 -0.0068", "0.0000 5.1816 0.0000", "-0.8647 0.0000 5.2237"], "supercell_matrix": [[-1, 2, -1], [1, 2, 1], [2, -1, -1]], "nearest_image_Å": 12.4, "means_over_directions_in_r²SCAN": {"optical_permittivity": 4.55, "static_permittivity": 17.6, "mean_longitudinal_optical_phonon_meV": 83}, "masses_of_one_band_and_valley_in_HSE06": {"electron": {"density_of_states": 1.6, "harmonic_mean": 1.3}, "hole": {"density_of_states": 3.1, "harmonic_mean": 2.7}}}, "notes_on_the_results": {"notes_with_values_in_HSE06_unless_they_name_another_method": ["In N_O–Si_Hf(+2), N has left its site.", "This N_O–Si_Hf(+1) lies 0.93 eV above the lowest that was found at that charge, which lies on site 1 of O's 2 kinds (4 Hf at a mean 2.20 Å in the crystal). The level between the two charges' lowest states, which needs a change of site, is at 2.20 eV from the valence band's edge.", "In N_O–Si_Hf(+1), N has left its site.", "N_O–Si_Hf(+1) is never the lowest charge (a negative U), by at least 0.02 eV: +2 and -1 are equal at 2.19 eV from the valence band's edge, though their lowest states and its own aren't all on one kind of site."]}, "run_times": ["HSE06 relaxation and search for lower electronic states in our DFT code, 4 runs (144 atoms): 32 to 37 s each on one H100.", "HSE06 in our DFT code: both charges' relaxations, the points of both curves, and the searches for lower electronic states (144 atoms): 234 s on one H100.", "HSE06 relaxation of the perfect supercell, and band edges in the primitive cell, in our DFT code (144 atoms): 19 s on one H200.", "HSE06 electron–phonon couplings with the band edges in our DFT code (144 atoms): 168 s on one H100.", "DD-r²SCAN in our DFT code: both charges' relaxations, the points of both curves, and the searches for lower electronic states (144 atoms): 288 s on one H100.", "DD-r²SCAN relaxation of the perfect supercell, and band edges in the primitive cell, in our DFT code (144 atoms): 17 s on one H200.", "HISS in our DFT code: both charges' relaxations, the points of both curves, and the searches for lower electronic states (144 atoms): 410 s on one H100.", "HISS relaxation of the perfect supercell, and band edges in the primitive cell, in our DFT code (144 atoms): 49 s on one H200.", "r²SCAN in our DFT code: both charges' relaxations, the points of both curves, and the searches for lower electronic states (144 atoms): 1,289 s on 32 vCPUs (AMD EPYC 9755).", "r²SCAN relaxation of the perfect supercell, and band edges in the primitive cell, in our DFT code (144 atoms): 20 s on 32 vCPUs (AMD EPYC)."]}